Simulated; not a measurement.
{"formula": "Sr6MgIn5", "space_group": "Immm", "property": "electric field gradients and quadrupole couplings", "method": {"name": "r²SCAN", "program": "dft", "known_error": "These runs use the DFT code's usual PAW data, as the ground state did."}, "notes": ["The gradients are for atoms at rest. Vzz is the tensor's principal value of largest size. A coupling is the size of eQVzz/h, for the isotope's tabulated quadrupole moment Q (Stone, IAEA, INDC(NDS)-0833, 2021). A site's number counts its element's sites in the structure's order.", "Spin–orbit coupling is left out, which can move the gradients at and beside In. In our tests it moved some heavy elements' by next to nothing, and Bi's in Bi₂Se₃ by over half.", "The gradients are those of the magnetic state, whose order, uneven filling of the orbitals or slight distortion can give a site a gradient or an asymmetry that the structure's symmetry forbids. Where it makes a site's atoms differ, the largest is given. An NQR line leaves out the hyperfine field of that order, which would split it."], "caution": "Some of these results are doubtful; see the notes after them.", "values": {"sites": {"Sr1": {"Vzz_1e21_V_per_m2": 0.54, "asymmetry": 0.58, "isotope": "87Sr", "quadrupole_coupling_size_MHz": 3.96, "highest_NQR_line_MHz": 0.641}, "Sr2": {"Vzz_1e21_V_per_m2": 0.58, "asymmetry": 0.29, "isotope": "87Sr", "quadrupole_coupling_size_MHz": 4.28, "highest_NQR_line_MHz": 0.709}, "Mg": {"Vzz_1e21_V_per_m2": 0.18, "asymmetry": 0.33, "isotope": "25Mg", "quadrupole_coupling_size_MHz": 0.87, "highest_NQR_line_MHz": 0.256}, "In1": {"Vzz_1e21_V_per_m2": -6.32, "asymmetry": 0.11, "Vzz_axis": "along b", "isotope": "115In", "quadrupole_coupling_size_MHz": 118, "highest_NQR_line_MHz": 19.6}, "In2": {"Vzz_1e21_V_per_m2": 3.13, "asymmetry": 0.28, "Vzz_axis": "along b", "isotope": "115In", "quadrupole_coupling_size_MHz": 58.4, "highest_NQR_line_MHz": 9.67}, "In3": {"Vzz_1e21_V_per_m2": -1.26, "asymmetry": 0.17, "Vzz_axis": "along b", "isotope": "115In", "quadrupole_coupling_size_MHz": 23.6, "highest_NQR_line_MHz": 3.92}}}, "structure": {"cell": {"a": 5.741, "b": 8.199, "c": 17.214}, "sites": [["Sr", "4g", 0, 0.2564, 0], ["Sr", "8l", 0, 0.2472, 0.3306], ["Mg", "2b", 0, 0.5, 0.5], ["In", "2c", 0.5, 0.5, 0], ["In", "4i", 0, 0, 0.1603], ["In", "4j", 0.5, 0, 0.334]], "relaxed_in": "r²SCAN", "starting_structure": "a calculated one from the Alexandria database"}, "ground_state": {"method": "r²SCAN", "program": "dft", "energy_above_hull_meV_per_atom": 26, "magnetic_order": "ferrimagnetic", "kind_of_order_is_decided_in_this_method": false}, "notes_on_the_results": {"notes": ["At In1, a coarser mesh of k-points changes the gradient by 5%.", "At In2, a coarser mesh of k-points changes the gradient by 7%.", "At In3, a coarser mesh of k-points changes the gradient by 25%.", "By Löwdin's projections in the DFT code, In1's p orbital along the axis of Vzz holds 0.92 electrons, and the two across it 0.70 each on average; In2's p orbital along the axis of Vzz holds 0.70 electrons, and the two across it 0.81 each on average; In3's p orbital along the axis of Vzz holds 0.72 electrons, and the two across it 0.70 each on average. These counts move charge from anions to cations, so they compare only between sites with like neighbours, and to about 0.03 electron. In our tests such counts followed large changes of a gradient, but not always those of about 10%.", "At Sr1, Sr2 and Mg, a coarser mesh of k-points may change the gradient by up to a quarter, or by 0.04 × 10²¹ V/m² where it is small.", "The remaining notes are on the crystal's structure and ground state.", "DFT often gives a metal weak moments that the real one lacks, so this one's may not be real."]}, "run_times": {"this_property": ["r²SCAN single point with electric field gradients (12 atoms, 480 k-points, spin-polarised): 72 s on 16 vCPUs (Intel Xeon).", "r²SCAN single point with electric field gradients on a coarser k-mesh as a check (12 atoms, 240 k-points, spin-polarised): 2.5 min on 4 vCPUs (Intel Xeon).", "r²SCAN single point (12 atoms, 240 k-points, spin-polarised): 59 s on 16 vCPUs (AMD EPYC).", "Together these used 45 vCPU-minutes."]}}